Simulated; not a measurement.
{"formula": "Ag5Cu3F12", "space_group": "P-62m", "property": "band gap", "method": {"name": "HSE06, without phonons or spin–orbit coupling", "program": "dft", "known_error": "In our tests HSE06 and r²SCAN disagreed on which magnets are half-metals, as on Co₂MnSi and Co₂FeSi, and we have no test of one spin's gap against measurement."}, "notes": ["HSE06 exaggerates a metal's splitting of the spins, and can make a half-metal of one that really has no such gap, or no moments.", "The calculation keeps the crystal's symmetry, so it could miss a gap that needs orbitals or charges to order, or atoms to pair.", "The remaining notes are on the crystal's structure and ground state.", "Without a U, r²SCAN can turn an insulating oxide or halide with moments into a metal.", "r²SCAN can give a metal moments that are too large, or that the real one lacks, and can choose the wrong order."], "caution": "The crystal's structure or ground state is in some doubt; see the notes after the results.", "structure": {"cell": {"a": 9.843, "c": 3.144}, "sites": [["Ag", "2c", "1/3", "2/3", 0], ["Ag", "3f", 0.2786, 0, 0], ["Cu", "3g", 0.6598, 0, 0.5], ["F", "3f", 0.53, 0, 0], ["F", "3f", 0.7936, 0, 0], ["F", "6k", 0.2201, 0.777, 0.5]], "relaxed_in": "r²SCAN", "starting_structure": "a calculated one from the Alexandria database"}, "values": {"band_gap_eV": 0.0, "gap_of_one_spin_eV": 3.4}, "ground_state": {"method": "r²SCAN", "program": "dft", "energy_above_hull_meV_per_atom": 8, "band_gap_eV": 0.0, "magnetic_order": "ferromagnetic", "kind_of_order_is_decided_in_this_method": false}, "notes_on_the_results": {"notes": ["The valence and conduction bands overlap, by at least 0.69 eV.", "It is a half-metal in HSE06: the majority spin has a gap of 3.40 eV, with the Fermi level about 0.3 eV above the gap's lower edge.", "In r²SCAN it is a half-metal too.", "The remaining notes are on the crystal's structure and ground state.", "The magnetic order is undecided, since the lowest states are too close to rank with confidence."]}, "run_times": {"this_property": ["HSE06 single point with band energies (20 atoms, 81 k-points, bands at 8 k-points, spin-polarised): 7.9 min on 16 vCPUs (AMD EPYC).", "HSE06 single point with band energies (20 atoms, 81 k-points, bands at 8 k-points, spin-polarised): 5.4 min on 32 vCPUs (AMD EPYC).", "PBEsol+U single point, 2 runs (20 atoms, 20 k-points, spin-polarised): 15 to 17 s each on 4 vCPUs (AMD EPYC).", "PBEsol+U search for the lowest filling of the orbitals (20 atoms, 20 k-points, spin-polarised, light settings): 21 s on 4 vCPUs (AMD EPYC).", "Together these used 5.1 vCPU-hours."]}}